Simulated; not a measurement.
{"formula": "Cs10Po4S", "space_group": "I4/m", "property": "Bader charges", "method": {"name": "r²SCAN+rVV10, with Bader's analysis of the density", "program": "our DFT code", "known_error": "In our tests on over 100 crystals, our DFT code's and VASP's mean charges of an element differed by 0.01 e in the median, and by about 0.3 e at most, in perchlorates, where our DFT code's match a calculation with all the electrons."}, "notes": ["A Bader charge is not an oxidation state: in a salt it's usually smaller, and in an alloy it also counts how the atoms share the space.", "Our own script averages the atoms' charges, and gives any maximum of the density on a bond between two like atoms of a non-metal or metalloid to those atoms.", "The values leave out spin–orbit coupling.", "The remaining notes are on the crystal's structure and ground state.", "Nearly all the compounds of Po from which the hull is built are copies of like elements' compounds, so a missing competing phase is likelier than usual.", "Without spin–orbit coupling, the gap in r²SCAN+rVV10 of a compound of Pb, Bi or Po can be far wider than the real one, as it is in PbTe and Bi₂Te₃.", "With spin–orbit coupling a gap in r²SCAN+rVV10 is usually too narrow, so it needn't be nearer the real one than the gap without."], "values": {"mean_charges_e": {"Cs": 0.73, "Po": -1.43, "S": -1.52}, "mean_basin_volumes_Å3": {"Cs": 43.7, "Po": 71.7, "S": 46.7}}, "structure": {"cell": {"a": 13.949, "c": 8.857}, "sites": [["Cs", "4d", 0, 0.5, 0.25], ["Cs", "16i", 0.0938, 0.1885, 0.2332], ["Po", "8h", 0.2047, 0.3984, 0], ["S", "2a", 0, 0, 0]], "relaxed_in": "r²SCAN+rVV10", "starting_structure": "a guess, made by putting other elements into another crystal's structure, with its cell estimated from like compounds, by learned potentials and a fit to DFT's volumes"}, "ground_state": {"method": "r²SCAN+rVV10", "program": "our DFT code", "energy_above_hull_meV_per_atom": 34, "magnetic_order": "none"}, "notes_on_the_results": {"notes": ["The basins leave out 11% of the cell, where the density is under 0.001 electrons per bohr³."]}, "run_times": {"this_property": ["Our DFT code, r²SCAN+rVV10 single point with Bader charges (15 atoms, 45 k-points): 27 s on 16 vCPUs (Intel Xeon)."]}}